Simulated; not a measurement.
{"material": "A free film of non-polar orthorhombic (Pbcn) Hf0.5Zr0.5O2 with (110) faces, 2 layers of cations thick, at its crystal's own lattice, bare", "series": ["A free film of non-polar orthorhombic (Pbcn) Hf0.5Zr0.5O2 with (110) faces, at its crystal's own lattice, bare. What changes is the thickness.", "A free film of a compound in the phase non-polar orthorhombic (Pbcn) with (110) faces, 2 layers of cations thick, at its crystal's own lattice, bare. What changes is the compound."], "method": "Plane-wave PAW DFT in VASP 6.6.1, with static nuclei and a 600 eV cutoff, on a neutral periodic film of Zr4Hf4O16 with 14 Å of vacuum and a dipole correction. It was cut from the crystal's r²SCAN+rVV10 structure (indexed on a cell of 4.951, 5.693 and 5.207 Å at 90.0°, 90.7° and 90.0°), with a face of 5.207 × 7.544 Å at 90.4°. Hf and Zr fill alternate planes, which cross the film. Energies are on a 2×1 k-mesh that is shifted off Γ. Levels are on a 2×2 one with Γ, which can miss a band's edge, and so are HSE06's energies, as differences from r²SCAN+rVV10's. One-shot HSE06 is HSE06's energy and levels on r²SCAN+rVV10's orbitals, without self-consistency. There is no vibrational energy, substrate or electrode. The learned potential PET-MAD, with an electrostatic term of ours, relaxed 222 arrangements of a face on 1 cut between the layers of cations, with the inside held, and then 16 whole films. It also relaxed 4 starts made from the forms that like films take at another thickness or strain, in a smaller cell or in a like compound, or from its own with Hf and Zr exchanged. With steps from PET-MAD, r²SCAN+rVV10 relaxed 4 structures, and this is the lowest. The others ended +0.00, +0.00 and +0.00 eV from it. One that only DFT keeps may have little or no barrier against leaving its phase. No larger cell was searched, and no other phase unless this film or a like one fell into it. Every atom was free, with no symmetry. The other functionals' values are single points on that structure and on its crystal's. By our own marks, a film keeps its phase if at most a twentieth of its middle layers' bonds break, as few are new, and as vectors they lie within 0.35 Å of the crystal's on average. A bond that moves by over 1.2 Å counts as broken.", "known_errors": ["r²SCAN+rVV10's bare surface energies, as means over Wulff shapes, against 17 measured on oxides, nearly all by calorimetry on powders: 28% off on average (our mark is 25%), and 7 are too large in size; the changes between them are 79% off (mark 50%), and 37 of 49 go the right way. This missed our marks. The measurements disagree too: monoclinic ZrO2 has 3.45 J/m² by its heat of solution (Radha et al., 2009), and 1.93 by that of adsorbing water (Drazin and Castro, 2015).", "r²SCAN+rVV10's shifts of the outer atoms, against 18 from diffraction on TiO2, Al2O3, MgO and ZnO: 64% off on average (our mark is 40%), and 12 are too large in size; 16 of 18 have the right sign. This missed our marks.", "The crystals' ionisation energies in HSE06, one-shot or self-consistent, against 9 from photoemission on oxides and GaN: 7% off on average (our mark is 10%), and 3 are too large in size; the changes between them are 71% off (mark 50%), and 24 of 27 go the right way. This missed our marks.", "A search with twice the effort, from another seed, found a lower form, by over 0.02 J/m², in 0 of 40 bare films that keep their phase. The largest gain was 0.00 J/m², or 0% of their mean surface energy.", "The records give the forms so found, but a film with no such start may have missed as much.", "In PBEsol, Quantum ESPRESSO's energies for each area differ from VASP's by 1.1% on average, in 82 of our bare films.", "On average over the 306 of our bare Hf0.5Zr0.5O2 films that had both, one-shot HSE06 differs from self-consistent HSE06 by 0.2% in the energy for each area, +0.05 eV (+0.6%) in the ionisation energy and +0.13 eV (+2.4%) in the gap."], "doubts": ["Some of these results are doubtful; see the notes after them."], "thickness_at_the_crystal's_density_nm": 0.75, "r²SCAN+rVV10_phase": "Of the 36 bonds that its middle has as cut, it has broken 0, and it has made 2 new. As vectors they lie 0.40 Å from the crystal's. The coordination there is 5.4. So it narrowly fails our marks, and is counted as having left its phase, though it may only be a distorted form of that.", "energies": {"about": "The film's energy over that of its crystal, for the area of its two faces, so it's their mean.", "excess_energy_J_per_m2": {"r²SCAN+rVV10": 1.606, "r²SCAN": 1.42, "PBEsol": 1.267, "LDA": 1.412, "one-shot HSE06": 1.325, "HSE06": 1.32, "spread_as_percent_of_the_main_value": 21}, "the_compound's_usual_phase": "monoclinic (P2₁/c)", "the_film's_energy_over_that_phase's_crystal_meV_per_cation": {"r²SCAN+rVV10": 1116.4, "r²SCAN": 978.2, "PBEsol": 923.4, "LDA": 1059.9, "one-shot HSE06": 894.5, "HSE06": 893.6}, "its_own_crystal's_part_of_that_meV_per_cation": {"r²SCAN+rVV10": 131.8, "r²SCAN": 107.5, "PBEsol": 146.6, "LDA": 194.3, "one-shot HSE06": 82.6, "HSE06": 84.5}}, "r²SCAN+rVV10_stress": {"about": "The film's stress beyond its crystal's, as the mean of its two faces. It's positive where a face would shrink, and x is along the cell's first axis.", "excess_stress_N_per_m": {"xx": -1.06, "yy": 1.64, "xy": 2.69}}, "levels_eV": {"the_top's_vacuum_over_the_bottom's": {"r²SCAN+rVV10": 0.0, "r²SCAN": 0.0, "PBEsol": 0.0, "LDA": 0.0, "HSE06": 0.0}, "about_the_edges": "Against the vacuum beside each face. The film's own edges are its last filled and first empty levels, wherever in the film they lie.", "the_film's_own_edges": {"r²SCAN+rVV10": {"top": {"ionisation_energy": 6.62, "electron_affinity": 2.01}, "bottom": {"ionisation_energy": 6.62, "electron_affinity": 2.01}, "gap": 4.6}, "one-shot HSE06": {"top": {"ionisation_energy": 7.36, "electron_affinity": 1.55}, "bottom": {"ionisation_energy": 7.36, "electron_affinity": 1.55}, "gap": 5.81}, "HSE06": {"top": {"ionisation_energy": 7.31, "electron_affinity": 1.59}, "bottom": {"ionisation_energy": 7.31, "electron_affinity": 1.59}, "gap": 5.72}}}, "r²SCAN+rVV10_structure": {"about": "Coordinations are Hoppe's effective ones, with their weighted bond lengths. An anion's charge is Bader's, with its hydrogens'. A face's anions are those down to 1.2 Å under its outer layer of cations.", "space_group_within_0.05_A": "P-1", "its_cut_leaves_two_like_faces": true, "the_crystal": {"coordination": 5.8, "bond_A": 2.089, "bader_charge_e": 2.68, "anions": ["8 O on 3 cations at 2.10 Å, -1.34 e"]}, "layers_of_cations_from_the_top": {"coordination": [5.4, 5.4], "bond_A": [2.081, 2.081], "bader_charge_e": [2.62, 2.62]}, "spacings_between_them_A": [3.579], "their_changes_from_the_crystal's_percent": [-4.2], "each_face's_anions_and_any_foreign_ones_inside": {"top": ["1 O on 2 cations at 1.98 Å, -1.24 e", "5 O on 3 cations at 2.13 Å, -1.32 e", "1 O on 4 cations at 2.19 Å, -1.36 e"], "bottom": ["1 O on 2 cations at 1.98 Å, -1.24 e", "5 O on 3 cations at 2.13 Å, -1.32 e", "1 O on 4 cations at 2.19 Å, -1.36 e"]}, "cell_A": [[5.207, 0.0, 0.0], [-0.057, 7.544, 0.0], [0.0, 0.0, 20.3]], "fractional_positions": {"O": "0.5479 0.0947 0.6560; 0.0136 0.7008 0.6359; 0.0794 0.2535 0.6251; 0.4785 0.7434 0.6075; 0.6009 0.4417 0.5753; 0.9369 0.9551 0.5527; 0.4077 0.0514 0.5329; 0.0755 0.5213 0.5248; 0.8560 0.2160 0.4752; 0.5234 0.6858 0.4671; 0.9942 0.7820 0.4473; 0.3303 0.2954 0.4247; 0.4530 0.9937 0.3926; 0.8516 0.4838 0.3749; 0.9178 0.0364 0.3641; 0.3831 0.6425 0.3440", "Zr": "0.2542 0.9564 0.6188; 0.7335 0.1915 0.5789; 0.1977 0.5455 0.4211; 0.6769 0.7805 0.3812", "Hf": "0.2423 0.5006 0.6092; 0.7797 0.6992 0.5457; 0.1515 0.0378 0.4542; 0.6890 0.2364 0.3908"}}, "notes_on_the_results": {"doubts": ["This film narrowly fails our marks, and is counted as having left its phase, though it may only be a distorted form of that. So its energy for each area may not be that phase's surface energy. "]}, "run_times": ["a crystal's r²SCAN+rVV10 relaxation in VASP, with steps from PET-MAD, 6 runs (12 to 24 atoms): 246 to 776 s each on 16 vCPUs (AMD EPYC, Intel Xeon).", "a search of the faces with the learned potential PET-MAD, 2 runs (24 atoms): 135 to 190 s each on 16 vCPUs (AMD EPYC).", "a film's r²SCAN+rVV10 relaxation in VASP, with steps from PET-MAD, 4 runs (24 atoms): 512 to 1,865 s each on 8 vCPUs (AMD EPYC).", "relaxations with the learned potential PET-MAD (24 atoms): 57 s on 8 vCPUs (AMD EPYC).", "a film's single points in VASP, in r²SCAN+rVV10, r²SCAN, PBEsol and the LDA, with Bader's charges by critic2 (24 atoms): 325 s on 8 vCPUs (Intel Xeon).", "a film's one-shot HSE06 single point in VASP, after one in r²SCAN+rVV10 (24 atoms): 261 s on 16 vCPUs (AMD EPYC).", "a film's HSE06 single point in VASP, after one in r²SCAN+rVV10 (24 atoms): 1,235 s on 16 vCPUs (Intel Xeon).", "a crystal's single points in VASP, in r²SCAN+rVV10, r²SCAN, PBEsol and the LDA, with Bader's charges by critic2 (12 atoms): 225 s on 8 vCPUs (AMD EPYC).", "a crystal's one-shot HSE06 single point in VASP, after one in r²SCAN+rVV10, 3 runs (12 atoms): 191 to 270 s each on 8 vCPUs (AMD EPYC).", "a crystal's HSE06 single point in VASP, after one in r²SCAN+rVV10, 3 runs (12 atoms): 929 to 1,137 s each on 32 vCPUs (AMD EPYC).", "a crystal's single points in VASP, in r²SCAN+rVV10, r²SCAN, PBEsol and the LDA, with Bader's charges by critic2, 2 runs (12 atoms): 227 to 322 s each on 16 vCPUs (AMD EPYC)."]}